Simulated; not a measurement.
{"formula": "Cu3Mo2O8(OH)2", "space_group": "P-1", "property": "refractive index and optical absorption", "method": {"name": "r²SCAN by independent particles, moved to HSE06's gap, without excitons, local fields, phonons or spin–orbit coupling", "program": "dft", "known_error": "We have no test on magnets, and in our tests on 54 other crystals with direct gaps over 1.2 eV, it missed the refractive index measured below the gap by 3% on average."}, "notes": ["The onsets share the error of HSE06's gap. In our tests on nine magnetic oxides of copper, HSE06's gap was always wider than the measured one, by 1.4 eV on average.", "The remaining notes are on the crystal's structure and ground state.", "r²SCAN can choose the wrong magnetic order, or give one to a crystal that really has none."], "caution": "Some of these results are doubtful; see the notes after them.", "values": {"refractive_index_at_long_wavelengths": 1.96, "electronic_permittivity": 3.82, "refractive_index_at_589_nm": 2.0, "refractive_index_at_589_nm_by_polarisation": {"at 41° from b": 1.96, "at 33° from a": 2.0, "at 35° from c": 2.05}, "birefringence_at_long_wavelengths": 0.08, "birefringence_at_589_nm": 0.088, "abbe_number": 29, "onset_of_direct_absorption_at_1_per_μm_eV": 3.92, "onset_above_band_gap_eV": 0.09, "onset_of_direct_absorption_at_10_per_μm_eV": 4.55, "direct_absorption_at_589_nm_per_μm": 0, "efficiency_of_an_ideal_solar_cell_0.5_μm_thick_by_direct_absorption_percent": 0.1}, "measured": ["Measured on Cu3(MoO4)2(OH)2 (lindgrenite, P21/c): refractive index 2.002 (at 589 nm)."], "structure": {"cell": {"a": 5.385, "b": 5.59, "c": 7.547, "alpha": 103.6, "beta": 106.34, "gamma": 97.33}, "sites": [["Cu", "1a", 0, 0, 0], ["Cu", "2i", 0.2216, 0.5862, 0.1925], ["Mo", "2i", 0.3203, 0.7789, 0.6922], ["O", "2i", 0.0371, 0.7924, 0.7708], ["O", "2i", 0.1079, 0.3196, 0.9413], ["O", "2i", 0.2248, 0.7619, 0.4457], ["O", "2i", 0.4354, 0.9516, 0.1723], ["O", "2i", 0.4423, 0.5068, 0.7299], ["H", "2i", 0.2308, 0.3168, 0.868]], "relaxed_in": "r²SCAN", "starting_structure": "a measured one from the Crystallography Open Database"}, "ground_state": {"method": "r²SCAN", "program": "dft", "energy_above_hull_meV_per_atom": 0, "magnetic_order": "antiferromagnetic"}, "notes_on_the_results": {"notes": ["Every transition is moved up by 2.55 eV, which makes the least direct gap 3.83 eV, as in HSE06. That is also its band gap.", "The transition across r²SCAN's least direct gap is weak: its Kane energy 2|p|²/m is 0.01 eV, as a mean over polarisations. No transition at that point up to 3.0 eV higher has a mean Kane energy of 1 eV.", "Some polarisation reaches 1 per μm at 3.84 eV, and at 3.99 eV all of them do, a spread of 0.15 eV. The first polarisation lies at 34° from b and the last at 34° from c, 89° apart.", "Up to 11 eV, the mean ε₂, smoothed, has peaks of 1.3 at 4.7 eV, 4.2 at 6.9 eV and 5.3 at 8.8 eV.", "The shift exceeds the gap that it corrects, so the strength of the absorption near the edge is uncertain. Where that absorption is strong, the index is uncertain too, even at long wavelengths. In a magnet one shift for all transitions is crude, and those within an ion's own shell, which colour many such crystals, are missing.", "The remaining notes are on the crystal's structure and ground state.", "Without a U, the gap in r²SCAN of a compound with moments on an open d shell can be several times too narrow."]}, "run_times": {"this_property": ["HSE06 single point with band energies (34 atoms, 24 k-points, bands at 5 k-points, spin-polarised): 2.4 min on 16 vCPUs (AMD EPYC).", "r²SCAN single point with independent-particle optics, 2 runs (34 atoms, 120 k-points, spin-polarised): 81 s (1 k-point for the optics, 63 empty bands) and 25 min (113 empty bands) on 16 vCPUs (AMD EPYC).", "Together these used 7.6 vCPU-hours."]}}